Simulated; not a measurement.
{"formula": "Cu5Se2S2", "space_group": "Cm", "property": "Bader charges", "method": {"name": "r²SCAN, with Bader's analysis of the density", "program": "our DFT code", "known_error": "In our tests on over 100 crystals, our DFT code's and VASP's mean charges of an element differed by 0.01 e in the median, and by about 0.3 e at most, in perchlorates, where our DFT code's match a calculation with all the electrons."}, "notes": ["Sites are numbered by element in the order of the structure's list, and are given only where an element's atoms differ by 0.05 e or more.", "A Bader charge is not an oxidation state: in a salt it's usually smaller, and in an alloy it also counts how the atoms share the space.", "Our own script averages the atoms' charges, and gives any maximum of the density on a bond between two like atoms of a non-metal or metalloid to those atoms.", "Electrons between the atoms, as in an electride, count as an atom's unless the density has a maximum there."], "caution": "The crystal's structure or ground state is in some doubt; see the notes after the results.", "values": {"mean_charges_e": {"Cu": 0.54, "Se": -0.58, "S": -0.76}, "charges_of_unlike_sites_e": {"Cu1": 0.58, "Cu2": 0.55, "Cu3": 0.53, "Cu4": 0.51, "Cu5": 0.54, "Cu6": 0.54, "S1": -0.71, "S2": -0.69, "S3": -0.82}, "mean_basin_volumes_Å3": {"Cu": 12.6, "Se": 23.7, "S": 20.8}}, "structure": {"cell": {"a": 8.151, "b": 17.369, "c": 5.881, "beta": 133.13}, "sites": [["Cu", "2a", 0, 0, 0], ["Cu", "2a", 0.208, 0, 0.7762], ["Cu", "4b", 0.1027, 0.1968, 1.0379], ["Cu", "4b", 0.1226, 0.1835, 0.5138], ["Cu", "4b", 0.2445, 0.3805, 0.2983], ["Cu", "4b", 0.4403, 0.1217, 0.5416], ["Se", "4b", 0.3412, 0.3819, 0.9925], ["Se", "4b", 0.3572, 0.1223, 1.0297], ["S", "2a", 0.3148, 0, 0.5063], ["S", "2a", 0.8454, 0, 0.5137], ["S", "4b", 0.3732, 0.2547, 0.5304]], "relaxed_in": "r²SCAN", "starting_structure": "a calculated one from the Alexandria database"}, "ground_state": {"method": "r²SCAN", "program": "our DFT code", "energy_above_hull_meV_per_atom": 85, "magnetic_order": "none"}, "notes_on_the_results": {"notes": ["The remaining notes are on the crystal's structure and ground state.", "The crystal's relaxation moved far from the starting structure."]}, "run_times": {"this_property": ["Our DFT code, r²SCAN single point with Bader charges (18 atoms, 288 k-points): 31 s on 16 vCPUs (AMD EPYC)."]}}